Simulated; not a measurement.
{"formula": "KBiCd2F8", "space_group": "Pmmm", "property": "orbital make-up of the electronic states", "method": {"name": "r²SCAN, with Löwdin's projections of the states", "program": "our DFT code", "known_error": "In our tests on 61 crystals, our DFT code and VASP agreed within 0.05 eV on a centre and 1 point on a share nine times in ten, but another choice of orbitals often changes a share by 10 to 60% of itself, and typically moves a centre by 0.1 eV, or by 0.3 for an early metal's d and 0.7 for a metal's p."}, "notes": ["Our DFT code projects the states on free atoms' orbitals, made orthogonal by Löwdin's method, and our own script averages over energy, so counts and shares are approximate.", "A shell's centre is the mean energy of the middle 80% of its filled states, over all its element's atoms, and its marks are the means around their 10% and 90% points. Its count includes its share of the bonds, so a formally empty shell has one too.", "What a shell has below the lowest energy that is counted, as in the 2s bands of N, O and F, is left out, so its count can be short.", "In our tests against measurement (in arXiv:1505.05245 and arXiv:2007.11150), r²SCAN put the d states of Zn and Cd 1.6 to 3.2 eV too high.", "Energies are from the valence-band top, and states are counted down to −12 eV, or −17 for K 3p, Bi 6s and Cd 4d. A shell may have gaps between its marks, so its centre is a mean and needn't be a level. Weight in a distant band can pull a mark far out, and the centre too.", "The shares of the highest filled and the lowest empty state are means over any states that are degenerate with them. Those within 0.3 eV can differ, since a flatter band nearby can outweigh that state.", "These states are calculated without spin–orbit coupling, which would split Bi 6p.", "The remaining notes are on the crystal's structure and ground state.", "Without spin–orbit coupling, the gap in r²SCAN of a compound of Pb, Bi or Po can be far wider than the real one, as it is in PbTe and Bi₂Te₃.", "With spin–orbit coupling a gap in r²SCAN is usually too narrow, so it needn't be nearer the real one than the gap without."], "caution": "Some of these results are doubtful; see the notes after them.", "values": {"filled_shells": {"K 3p": {"electrons_per_atom": 6.0, "centre_eV": -9.2, "lower_mark_eV": -9.3, "upper_mark_eV": -9.0}, "Bi 6s": {"electrons_per_atom": 1.9, "centre_eV": -7.14, "lower_mark_eV": -9.0, "upper_mark_eV": -0.3}, "Bi 6p": {"electrons_per_atom": 0.9, "centre_eV": -3.84, "lower_mark_eV": -4.9, "upper_mark_eV": -2.6}, "Cd 4d": {"electrons_per_atom": 10.0, "centre_eV": -5.47, "lower_mark_eV": -5.8, "upper_mark_eV": -3.7}, "F 2p": {"electrons_per_atom": 5.7, "centre_eV": -2.23, "lower_mark_eV": -4.4, "upper_mark_eV": -0.8}}, "shares_within_0.3_eV_of_the_valence_band_top_percent": {"F 2p": 76, "Bi 6s": 22, "Cd 4d": 1, "the rest": 1}, "shares_within_0.3_eV_of_the_conduction_band_bottom_percent": {"Bi 6p": 16, "F 2p": 12, "Bi 6s": 1, "the rest": 71}, "shares_of_the_highest_filled_state_percent": {"F 2p": 75, "Bi 6s": 24, "Cd 4d": 1, "the rest": 1}, "shares_of_the_lowest_empty_state_percent": {"Bi 6p": 23, "F 2p": 10, "the rest": 67}}, "structure": {"cell": {"a": 3.977, "b": 5.659, "c": 7.794}, "sites": [["K", "1a", 0, 0, 0], ["Bi", "1c", 0, 0, 0.5], ["Cd", "2t", 0.5, 0.5, 0.2357], ["F", "2o", 0.5, 0.2756, 0], ["F", "2p", 0.5, 0.2433, 0.5], ["F", "4u", 0, 0.2681, 0.2749]], "relaxed_in": "r²SCAN", "starting_structure": "a calculated one from the Alexandria database"}, "ground_state": {"method": "r²SCAN", "program": "our DFT code", "energy_above_hull_meV_per_atom": 60, "magnetic_order": "none"}, "notes_on_the_results": {"notes": ["The highest energy at which K 3p holds most of the states is −9.06 eV, with no empty range between that and the next filled states.", "The rest of the states lies in shells that aren't named, such as most elements' outer s, or in no orbital, as between the atoms. At the conduction-band bottom it is so large that the named shells are a poor description. Most metals' empty p shells aren't projected on, so their neighbours' counts and shares take in part of that weight."]}, "run_times": {"this_property": ["Our DFT code, r²SCAN single point with density of states (12 atoms, 140 k-points, 980-point k-mesh for the density of states): 26 s on 16 vCPUs (Intel Xeon)."]}}